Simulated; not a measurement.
{"material": "amorphous SiO₂/largely crystalline HfO₂ with an oxide layer of 75% Tm and 25% C", "family": "dipole layers between amorphous silica and largely crystalline hafnia", "design": {"dopant": "Tm", "codopant": "C", "share": 25}, "added_cations_1e14_per_cm2": {"C": 1.81, "Tm": 5.44}, "method": "Learned potentials made this structure. NEP89 quenched the two films, and PET-MAD relaxed them, and then, with every mass set to 25 u, melted the middle of the stack at 5000 K, held it at 3200 K for 4.5 ps, cooled it to 1400 K in 9 ps and then to 100 K, and relaxed it. r²SCAN in our DFT code at 500 eV (PAW, Γ point, dipole correction) then relaxed it for up to 12 steps, towards 0.12 eV/Å. Atoms tagged 0 stayed where the potentials put them, and those tagged 2 moved as one body. The undoped stacks' and crystalline oxides' values were calculated beforehand in our DFT code, with the same PAW files. A threshold shift is the vacuum step of a blank, which is the same stack with a layer of HfO₂, less this stack's. The learned potential is poor for open 4f shells, so it melted Lu in place of Tm, and only the DFT relaxation tells the two apart. There Tm is trivalent, with its 4f electrons held in the core, so their levels are left out of the gap. In trials with C alone, no chain of bonds joined the silica to the hafnia in 12 of 16 cells. The shift of such a cell is that of two separate faces with the oxide between them, and not of a bonded gate stack. About half of the carbon was free CO₂.", "check_against_measurements": "This method missed its check: for six elements, differences between mean shifts were 0.32 V off, where 0.25 was allowed and predicting no change gives 0.44. That supports a large change's direction, and not its size. The other quantities are unchecked. No measured shift was compared for C. No measured shift was compared for Tm.", "limits": "There is no silicon channel, gate metal or fixed charge, and the layer was put at the interface by hand. The potentials have no explicit long-range electrostatics. PET-MAD's energies favour large dipoles more than r²SCAN's do, so it probably exaggerates differences between layers. The slab's free faces can set its gap. The melt's height is fixed by an assumed volume for each oxide, which the added thickness mostly repeats.", "note": "This is one small glass. Its step scatters from glass to glass by 0.6 to 1.2 V, depending on the layer, so only the mean of many is a prediction. A state's shares are as our DFT code divides it among the atoms, and another division would give other shares.", "caution": "Some of these results are doubtful; see the notes after them.", "zero_of_the_shifts": "The blank only adds HfO₂ to HfO₂, which should shift nothing, yet its vacuum step lies 0.26 ± 0.05 V from that of the stack with no layer, for an unknown cause. So the zero of these shifts is unsure by about that much, and those from the blank were mostly more negative than the measured ones.", "threshold_shift_of_all_cells_V": {"mean": -0.318, "standard_error": 0.092, "cells": 124, "mean_from_the_stack_with_no_layer": -0.047}, "r2SCAN": {"vacuum_step_hafnia_less_silica_eV": -1.289, "slab_gap_eV": 4.246, "highest_filled_state_shares": {"O": 0.95, "Si": 0.0, "Hf": 0.01, "C": 0.01, "Tm": 0.02}, "lowest_empty_state_shares": {"O": 0.4, "Si": 0.0, "Hf": 0.6, "C": 0.0, "Tm": 0.01}, "threshold_shift_V": -0.536, "largest_force_left_eV_per_angstrom": 0.103, "dopants": {"C": {"effective_coordination_number": 3.0, "oxygen_bond_angstrom": 1.282, "share_of_its_oxygens_on_Si": 0.0, "share_of_its_oxygens_on_Hf": 0.5}, "Tm": {"effective_coordination_number": 4.91, "oxygen_bond_angstrom": 2.161, "share_of_its_oxygens_on_Si": 0.23, "share_of_its_oxygens_on_Hf": 0.73}}, "Si_O_Si_bridges": 45, "oxygens_on_one_Si": 6, "O_O_bonds": 0}, "structure_from_the_learned_potentials": {"cell_angstrom": [10.5, 10.5, 29.0], "elements": "O Si O O O O O O Si Si O O O Si O O O Si O O Si O O O Si Si O Si Si Si Si O O O O O O Si Si O Si O Si O O O O O Si Si O O O Si O O O Si O O Si O Si O O Si Si O O O O O Hf O O O Hf O O O O O O O O O Hf O Hf O O O O O O O Hf O O O O O Hf O Hf O O O Hf O Hf Hf Hf O O O Hf O Hf Hf O O O Hf Hf O Hf O Hf O O Hf O O O Hf O Hf Hf Hf O Hf O O O O C O O O C O Tm O O Tm O O Tm O Tm O Tm Tm O", "tags": "110000110001111101010001101100011000100010010101110001001001010101101000212111222211222212122122111221111212222212121111211221222122111112122111111111111111111111111", "positions_angstrom": [[9.739, 2.309, 12.433], [0.826, 1.095, 9.193], [7.84, 9.416, 5.572], [8.157, 5.403, 7.361], [1.144, 0.239, 5.818], [3.814, 4.537, 5.559], [7.177, 8.782, 9.959], [6.969, 0.92, 9.489], [5.002, 1.686, 6.094], [2.759, 5.348, 6.521], [5.724, 2.92, 5.348], [3.46, 3.315, 14.279], [5.002, 10.087, 10.401], [4.819, 9.693, 12.008], [9.084, 4.806, 12.57], [7.575, 6.523, 11.199], [7.448, 3.324, 8.869], [0.736, 2.411, 11.875], [1.737, 1.59, 7.94], [3.186, 9.415, 12.088], [8.158, 5.497, 5.733], [0.932, 2.723, 5.62], [3.029, 6.828, 5.94], [9.222, 4.983, 9.803], [9.951, 8.385, 11.624], [9.995, 9.21, 8.624], [9.891, 8.542, 10.044], [3.009, 4.253, 13.078], [6.322, 9.556, 6.138], [4.019, 7.942, 6.556], [8.679, 4.283, 8.411], [5.313, 5.466, 9.91], [0.628, 9.256, 12.253], [1.177, 5.092, 6.42], [6.14, 9.698, 7.755], [0.122, 8.522, 5.575], [1.676, 1.17, 12.38], [4.744, 5.787, 8.418], [5.435, 4.437, 5.802], [9.903, 0.354, 8.673], [8.957, 5.695, 11.231], [5.652, 0.36, 5.477], [0.051, 3.935, 6.198], [6.602, 3.853, 12.004], [9.838, 3.474, 7.593], [5.18, 2.865, 10.036], [8.956, 8.503, 7.611], [1.643, 10.477, 10.093], [1.837, 10.211, 11.684], [6.241, 2.269, 8.976], [4.578, 7.365, 7.992], [5.369, 8.294, 5.724], [9.338, 4.465, 5.244], [7.181, 8.08, 11.417], [8.583, 6.984, 5.333], [2.973, 9.179, 6.465], [0.62, 2.333, 10.235], [1.333, 9.26, 6.422], [5.412, 1.902, 7.639], [4.007, 4.399, 11.843], [9.041, 8.372, 5.989], [5.756, 8.31, 12.127], [1.845, 1.586, 6.321], [8.482, 8.683, 12.248], [5.596, 4.886, 7.365], [5.357, 4.172, 10.992], [6.266, 9.969, 9.357], [3.397, 1.702, 5.911], [6.341, 8.494, 15.602], [3.217, 5.222, 8.104], [0.969, 8.95, 7.979], [6.674, 5.241, 5.104], [6.308, 7.678, 23.47], [1.499, 2.672, 16.866], [10.264, 5.94, 23.843], [3.583, 4.252, 18.189], [7.488, 2.296, 18.069], [8.918, 2.427, 20.236], [2.206, 9.436, 23.89], [5.011, 9.428, 23.84], [2.525, 4.181, 22.066], [10.305, 4.192, 21.88], [4.028, 0.61, 18.181], [9.14, 4.008, 17.882], [2.207, 5.93, 23.884], [7.78, 0.682, 22.079], [6.306, 0.679, 23.466], [7.452, 9.432, 23.896], [10.112, 4.106, 19.779], [10.311, 0.683, 21.883], [2.462, 6.281, 16.636], [10.256, 2.443, 23.834], [2.53, 0.681, 22.075], [1.638, 7.954, 19.144], [5.061, 7.673, 21.881], [7.783, 7.686, 22.086], [2.838, 9.431, 18.081], [3.932, 2.479, 20.252], [6.345, 2.185, 19.69], [5.054, 4.178, 21.874], [2.2, 2.435, 23.885], [1.454, 8.859, 16.658], [5.216, 0.516, 19.799], [9.502, 9.425, 20.101], [10.069, 2.962, 16.268], [10.313, 7.697, 21.89], [0.91, 2.591, 19.831], [7.777, 4.187, 22.073], [3.645, 5.93, 22.357], [7.448, 2.432, 23.885], [8.895, 5.936, 22.369], [1.057, 4.184, 23.463], [2.693, 6.204, 18.662], [5.06, 0.674, 21.879], [1.447, 0.245, 18.811], [5.01, 5.924, 23.835], [5.336, 7.798, 19.832], [9.372, 1.391, 17.846], [10.24, 7.574, 19.645], [2.665, 7.748, 15.345], [5.006, 2.431, 23.832], [9.336, 7.403, 17.823], [8.458, 3.581, 15.068], [1.063, 7.686, 23.473], [1.057, 0.685, 23.468], [3.9, 5.892, 20.253], [3.646, 9.431, 22.362], [7.452, 5.929, 23.894], [8.89, 2.436, 22.36], [6.399, 9.433, 19.544], [10.262, 9.444, 23.854], [3.641, 2.432, 22.355], [6.443, 4.025, 18.002], [0.662, 7.487, 14.62], [3.845, 9.428, 20.248], [8.101, 3.088, 13.227], [7.864, 1.102, 14.103], [6.303, 4.18, 23.462], [10.218, 0.828, 19.629], [8.899, 9.436, 22.374], [2.531, 7.684, 22.078], [5.161, 4.144, 19.599], [4.105, 7.738, 18.25], [9.058, 5.921, 20.2], [5.21, 0.096, 13.257], [0.934, 5.506, 19.24], [5.827, 7.326, 15.693], [8.735, 9.895, 15.2], [4.688, 7.037, 15.161], [6.532, 1.192, 16.827], [8.828, 0.592, 14.79], [10.198, 6.751, 11.711], [10.028, 8.472, 16.113], [1.488, 3.796, 12.415], [0.54, 4.452, 15.344], [7.712, 5.791, 17.933], [6.497, 6.42, 16.306], [3.714, 9.42, 16.006], [2.62, 4.224, 15.968], [2.562, 5.692, 13.769], [5.534, 10.43, 15.373], [9.892, 1.268, 15.077], [2.554, 2.177, 18.633], [0.419, 5.626, 13.636], [6.328, 6.085, 19.509]]}, "structure_after_r2SCAN": {"cell_angstrom": [10.5, 10.5, 29.0], "elements": "O Si O O O O O O Si Si O O O Si O O O Si O O Si O O O Si Si O Si Si Si Si O O O O O O Si Si O Si O Si O O O O O Si Si O O O Si O O O Si O O Si O Si O O Si Si O O O O O Hf O O O Hf O O O O O O O O O Hf O Hf O O O O O O O Hf O O O O O Hf O Hf O O O Hf O Hf Hf Hf O O O Hf O Hf Hf O O O Hf Hf O Hf O Hf O O Hf O O O Hf O Hf Hf Hf O Hf O O O O C O O O C O Tm O O Tm O O Tm O Tm O Tm Tm O", "tags": "110000110001111101010001101100011000100010010101110001001001010101101000212111222211222212122122111221111212222212121111211221222122111112122111111111111111111111111", "positions_angstrom": [[9.594, 2.269, 12.321], [0.814, 1.087, 9.173], [7.84, 9.416, 5.572], [8.157, 5.403, 7.361], [1.144, 0.239, 5.818], [3.814, 4.537, 5.559], [7.136, 8.833, 9.961], [6.897, 0.944, 9.539], [5.002, 1.686, 6.094], [2.759, 5.348, 6.521], [5.724, 2.92, 5.348], [3.336, 3.288, 14.074], [4.903, 10.069, 10.345], [4.694, 9.648, 11.94], [8.855, 4.737, 12.447], [7.467, 6.53, 11.097], [7.448, 3.324, 8.869], [0.598, 2.355, 11.812], [1.737, 1.59, 7.94], [3.074, 9.336, 12.013], [8.158, 5.497, 5.733], [0.932, 2.723, 5.62], [3.029, 6.828, 5.94], [9.215, 5.0, 9.762], [9.874, 8.337, 11.616], [9.995, 9.21, 8.624], [9.853, 8.549, 10.04], [2.831, 4.256, 12.924], [6.322, 9.556, 6.138], [4.019, 7.942, 6.556], [8.679, 4.283, 8.411], [5.283, 5.5, 9.905], [0.544, 9.216, 12.246], [1.177, 5.092, 6.42], [6.14, 9.698, 7.755], [0.122, 8.522, 5.575], [1.544, 1.131, 12.355], [4.744, 5.787, 8.418], [5.435, 4.437, 5.802], [9.903, 0.354, 8.673], [8.83, 5.69, 11.161], [5.652, 0.36, 5.477], [0.051, 3.935, 6.198], [6.366, 3.848, 11.982], [9.838, 3.474, 7.593], [5.085, 2.904, 9.949], [8.956, 8.503, 7.611], [1.601, 10.458, 10.074], [1.741, 10.173, 11.663], [6.214, 2.295, 8.974], [4.578, 7.365, 7.992], [5.369, 8.294, 5.724], [9.338, 4.465, 5.244], [7.099, 8.081, 11.388], [8.583, 6.984, 5.333], [2.973, 9.179, 6.465], [0.565, 2.326, 10.18], [1.333, 9.26, 6.422], [5.412, 1.902, 7.639], [3.779, 4.453, 11.661], [9.041, 8.372, 5.989], [5.665, 8.298, 12.079], [1.845, 1.586, 6.321], [8.403, 8.634, 12.236], [5.596, 4.886, 7.365], [5.193, 4.191, 10.932], [6.206, 9.993, 9.353], [3.397, 1.702, 5.911], [5.964, 8.344, 15.446], [3.217, 5.222, 8.104], [0.969, 8.95, 7.979], [6.674, 5.241, 5.104], [5.822, 7.463, 23.17], [1.195, 2.377, 16.543], [9.778, 5.724, 23.544], [3.171, 4.034, 17.921], [7.152, 2.14, 17.958], [8.446, 2.204, 19.908], [1.72, 9.22, 23.591], [4.524, 9.212, 23.54], [2.038, 3.965, 21.767], [9.819, 3.976, 21.58], [3.624, 0.405, 17.866], [8.762, 3.795, 17.641], [1.72, 5.714, 23.585], [7.294, 0.466, 21.779], [5.82, 0.463, 23.167], [6.966, 9.216, 23.597], [9.703, 3.9, 19.508], [9.825, 0.467, 21.584], [2.067, 6.068, 16.392], [9.77, 2.227, 23.534], [2.044, 0.465, 21.776], [1.213, 7.744, 18.899], [4.575, 7.457, 21.582], [7.297, 7.47, 21.786], [2.415, 9.223, 17.812], [3.484, 2.266, 19.976], [5.89, 2.026, 19.506], [4.568, 3.962, 21.574], [1.714, 2.219, 23.586], [1.046, 8.629, 16.416], [4.805, 0.323, 19.499], [9.062, 9.206, 19.799], [9.749, 2.713, 16.059], [9.827, 7.481, 21.591], [0.467, 2.37, 19.57], [7.291, 3.971, 21.774], [3.158, 5.714, 22.057], [6.961, 2.216, 23.585], [8.409, 5.72, 22.07], [0.57, 3.968, 23.164], [2.246, 6.016, 18.398], [4.573, 0.459, 21.579], [1.024, 0.025, 18.555], [4.523, 5.708, 23.536], [4.89, 7.598, 19.55], [9.026, 1.188, 17.566], [9.813, 7.355, 19.369], [2.303, 7.528, 15.096], [4.519, 2.215, 23.533], [8.94, 7.196, 17.553], [8.166, 3.41, 14.897], [0.576, 7.47, 23.174], [0.571, 0.469, 23.168], [3.449, 5.685, 19.973], [3.16, 9.216, 22.062], [6.966, 5.713, 23.595], [8.404, 2.22, 22.06], [5.962, 9.223, 19.275], [9.776, 9.228, 23.555], [3.155, 2.216, 22.056], [6.06, 3.824, 17.775], [0.294, 7.328, 14.38], [3.404, 9.243, 19.943], [7.872, 2.98, 13.057], [7.628, 0.992, 13.761], [5.816, 3.964, 23.162], [9.805, 0.595, 19.351], [8.413, 9.22, 22.074], [2.045, 7.468, 21.779], [4.728, 3.939, 19.332], [3.669, 7.529, 17.971], [8.59, 5.704, 19.89], [5.004, 0.083, 13.184], [0.497, 5.309, 18.991], [5.484, 7.158, 15.471], [8.323, 9.751, 14.926], [4.352, 6.865, 14.935], [6.192, 0.955, 16.79], [8.514, 0.429, 14.5], [10.078, 6.7, 11.654], [9.615, 8.3, 15.842], [1.317, 3.755, 12.321], [0.24, 4.259, 15.217], [7.335, 5.585, 17.705], [6.186, 6.235, 16.023], [3.303, 9.203, 15.769], [2.34, 4.007, 15.78], [2.315, 5.651, 13.641], [5.117, 10.282, 15.315], [9.601, 1.048, 14.835], [2.128, 1.938, 18.375], [0.153, 5.419, 13.524], [5.877, 5.894, 19.231]]}, "notes_on_the_results": {"known_limit": "Where our DFT code holds a lanthanide's 4f shell in the core, it uses pslibrary's PAW files with an added f projector. That projector was set by agreement with VASP, so a repeat in VASP isn't wholly independent. "}, "run_times": ["melt and quench of 2 cells with the learned potential PET-MAD, 64 runs (165 atoms): 2,733 to 6,020 s each on 4 vCPUs (AMD EPYC).", "r²SCAN relaxation in our DFT code, 126 runs (165 atoms): 150 to 1,183 s each on 16 vCPUs (AMD EPYC, Intel Xeon).", "HSE06 single point in our DFT code, 4 runs (165 atoms): 540 to 1,807 s each on 16 vCPUs (AMD EPYC, Intel Xeon)."]}